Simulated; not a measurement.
{"formula": "Ag5ZnGa2", "space_group": "Pbam", "property": "optical response and colour of a metal", "method": {"name": "r²SCAN", "program": "dft", "known_error": "In our tests on 21 metals, its reflectance near 633 nm missed the measured one by 4 percentage points in the median, but by 19 to 28 in copper, TiN and AuAl₂, and in an earlier test by 38 in VN."}, "notes": ["The spectrum is that of independent particles, without local fields or spin–orbit coupling. The free electrons' damping isn't calculated, but taken as 0.1 eV. The transitions between bands are smeared by 0.1 eV, and their lifetimes, which would smooth peaks and dips, are left out.", "A reflectance is a flat surface's at normal incidence, and the colour is that of its mirror reflection in daylight. They and ε are means over polarisations. The film is free-standing and has that mean ε, and the sunlight is AM1.5G. The sphere is far smaller than the wavelength, and a value for a range is a mean over photon energy.", "r²SCAN puts the filled d bands of Ag too high, so any transitions from them begin too low, in a true metal by some tenths of an eV.", "The lowest plasmon is taken as the first energy at which ε₁ rises through zero with an ε₂ under 2, or under 5 if that zero is sharp. The strongest peak of energy loss can lie far higher. Over 8 eV ε₁ often grazes zero, so the plasmon can be many eV wide, and another zero could have counted. Its energy hasn't been tested against measurement."], "structure": {"cell": {"a": 5.719, "b": 11.349, "c": 4.081}, "sites": [["Ag", "2a", 0, 0, 0], ["Ag", "4g", 0.0176, 0.2554, 0], ["Ag", "4h", 0.233, 0.6181, 0.5], ["Zn", "2c", 0, 0.5, 0], ["Ga", "4h", 0.2367, 0.8718, 0.5]], "relaxed_in": "r²SCAN", "starting_structure": "a calculated one from the Alexandria database"}, "values": {"unscreened_plasma_energy_of_free_electrons_eV": 7.83, "least_unscreened_plasma_energy_over_polarisations_eV": 7.73, "polarisation_of_plasmon_and_onset": "none, as they are those of the mean ε", "lowest_plasmon_eV": 9.8, "interband_onset_eV": null, "reflectance_percent": {"450 nm": 65, "550 nm": 83, "633 nm": 88, "650 nm": 89}, "permittivity_at_633_nm": {"ε1": -22, "ε2": 7.0}, "interband_ε2": {"0.5 eV": 69, "0.75 eV": 36, "1 eV": 40, "1.25 eV": 28, "1.5 eV": 15, "2 eV": 6.0, "3 eV": 6.9, "5 eV": 3.9}, "plasmonic_quality_−ε1/ε2_at_633_nm": 3.1, "colour_CIELAB": {"L*": 93, "a*": 0, "b*": 12, "C*": 12}, "sunlight_absorbed_by_an_opaque_piece_percent": 16, "daylight_through_a_10_nm_film_percent": 37, "width_of_hyperbolic_range_eV": 0.0, "absorption_of_a_small_sphere_in_water_um2_per_um3": {"400 to 700 nm": 19, "700 to 1350 nm": 1.3}, "mean_interband_ε2_from_800_to_2500_nm": 34}, "ground_state": {"method": "r²SCAN", "program": "dft", "energy_above_hull_meV_per_atom": 51, "magnetic_order": "none"}, "notes_on_the_results": {"notes": ["The free electrons' plasma energy is 7.83 eV (7.9 along a, 7.7 along b and 7.9 along c). With the transitions between bands, the lowest plasmon lies at 9.80 eV, where the mean ε₁ rises through zero and ε₂, with the free electrons' part, is 1.8.", "Up to 8 eV, the mean ε₂ of the transitions between bands has a local peak of 7.5 at 2.8 eV. It is already over 1 at 0.3 eV, the lowest energy that is looked at, so no onset is given. A clear window, in which it stays under 1 just above the plasmon, is looked for only where the plasmon lies under 5 eV.", "The absorption of a small sphere of it in water has no strong, clear peak between 0.5 and 5 eV, but rises to 106 μm² per μm³ by 5 eV. The sphere's plasmon needs ε₁ near −3.5 and a small ε₂."]}, "run_times": {"this_property": ["r²SCAN single point with independent-particle optics (16 atoms, 240 k-points, 120-point k-mesh for the optics, 215 bands, k·p interpolation between the k-points): 5.6 min on 4 vCPUs (Intel Xeon)."]}}